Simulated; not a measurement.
{"formula": "YScN2", "space_group": "R-3m", "property": "Seebeck coefficient against doping and temperature", "of": {"carriers": "holes"}, "method": {"name": "Boltzmann equation at a constant relaxation time, on HSE06's bands with spin–orbit coupling, as our own script fitted them to its levels and r²SCAN's", "program": "The DFT code and BoltzTraP2 26.3.1", "known_error": "In our tests on 16 doped crystals with gaps under 1 eV in r²SCAN, it missed 66 measured coefficients by 20 μV/K in the median, and nine in ten by under 70."}, "notes": ["BoltzTraP2 interpolated the bands from 354 k-points that symmetry leaves distinct, and misses further points near the edges by about 1 meV.", "Each mass is that of one parabolic band with as many holes and the same conductivity or Seebeck coefficient. Those are of the holes alone, and count the undoped crystal's own among them.", "The values without an axis are for grains of all orientations side by side.", "While one sign of carrier conducts, the coefficient depends on how the relaxation time changes with energy, and not on its length. The second set of values has scattering in proportion to the density of states, which in doped crystals missed measurements by more, nearly always falling short, and sometimes had the wrong sign.", "Doping only moves the Fermi level in the static crystal's bands, which is crude at 10²¹ per cm³. Phonon drag and polarons are left out, and whether the crystal can be so doped or so heated isn't calculated."], "caution": "Some of these results are doubtful; see the notes after them.", "values": {"net_doping_per_cm3": [1e+18, 1e+19, 1e+20, 1e+21], "seebeck_coefficient_microvolt_per_K": {"300 K": [466, 279, 132, 36], "600 K": [591, 395, 211, 72], "900 K": [536, 455, 265, 107]}, "seebeck_coefficient_with_scattering_by_density_of_states_microvolt_per_K": {"300 K": [355, 178, 76, 15], "600 K": [494, 302, 142, 34], "900 K": [402, 371, 192, 54]}, "seebeck_coefficient_by_axis_microvolt_per_K": {"a": {"300 K": [472, 284, 133, 36], "600 K": [594, 397, 212, 72], "900 K": [540, 456, 265, 106]}, "c": {"300 K": [455, 270, 128, 36], "600 K": [586, 390, 209, 73], "900 K": [529, 453, 264, 109]}}, "conductivity_over_relaxation_time_1e18_per_ohm_m_s": {"300 K": [0.055, 0.54, 5.3, 51], "600 K": [0.054, 0.54, 5.3, 50], "900 K": [0.059, 0.53, 5.2, 49]}, "conductivity_over_relaxation_time_by_axis_1e18_per_ohm_m_s": {"a": {"300 K": [0.053, 0.53, 5.4, 52], "600 K": [0.054, 0.54, 5.4, 51], "900 K": [0.06, 0.53, 5.3, 50]}, "c": {"300 K": [0.058, 0.56, 5.2, 49], "600 K": [0.053, 0.53, 5.2, 48], "900 K": [0.058, 0.51, 5.1, 47]}}, "undoped_seebeck_coefficient_microvolt_per_K": {"600 K": -312, "900 K": -212}, "undoped_seebeck_coefficient_with_scattering_by_density_of_states_microvolt_per_K": {"600 K": -434, "900 K": -346}, "undoped_seebeck_coefficient_by_axis_microvolt_per_K": {"a": {"600 K": -304, "900 K": -204}, "c": {"600 K": -327, "900 K": -228}}, "undoped_conductivity_over_relaxation_time_1e18_per_ohm_m_s": {"600 K": 0.00079, "900 K": 0.033}, "undoped_conductivity_over_relaxation_time_by_axis_1e18_per_ohm_m_s": {"a": {"600 K": 0.00079, "900 K": 0.033}, "c": {"600 K": 0.0008, "900 K": 0.033}}, "undoped_carriers_of_each_sign_per_cm3": {"600 K": 4900000000000000.0, "900 K": 2.1e+17}, "fermi_level_below_the_valence_band_top_eV": {"300 K": [-0.06, 0.0, 0.1, 0.34], "600 K": [-0.2, -0.08, 0.06, 0.33], "900 K": [-0.36, -0.18, 0.01, 0.31]}, "conductivity_mass_in_electron_masses": {"300 K": [0.51, 0.52, 0.53, 0.55], "600 K": [0.53, 0.53, 0.53, 0.56], "900 K": [0.54, 0.54, 0.54, 0.58]}, "seebeck_mass_in_electron_masses": {"300 K": [0.81, 0.86, 1.1, 1.2], "600 K": [1.1, 1.1, 1.1, 1.2], "900 K": [1.2, 1.2, 1.2, 1.3]}, "highest_power_factor_over_relaxation_time_1e10_W_per_m_K2_s": {"300 K": 9.9, "600 K": 29, "900 K": 56}, "doping_at_that_power_factor_per_cm3": {"300 K": 2e+20, "600 K": 4e+20, "900 K": 1e+21}, "seebeck_coefficient_at_that_power_factor_microvolt_per_K": {"300 K": 96, "600 K": 125, "900 K": 107}, "with_a_coefficient_of_at_least_100_microvolt_per_K": {"highest_power_factor_over_relaxation_time_1e10_W_per_m_K2_s": {"300 K": 9.8}, "doping_at_that_power_factor_per_cm3": {"300 K": 2e+20}, "seebeck_coefficient_at_that_power_factor_microvolt_per_K": {"300 K": 102}}, "gap_of_these_bands_eV": 0.94}, "structure": {"cell": {"a": 3.326, "c": 16.288}, "sites": [["Y", "3a", 0, 0, 0], ["Sc", "3b", 0, 0, 0.5], ["N", "6c", 0, 0, 0.2452]], "relaxed_in": "r²SCAN", "starting_structure": "a calculated one from the Materials Project"}, "ground_state": {"method": "r²SCAN", "program": "dft", "energy_above_hull_meV_per_atom": 59, "magnetic_order": "none"}, "notes_on_the_results": {"notes": ["The bands are r²SCAN's, corrected by a fit to HSE06's own levels at 76 k-points. Near the edges the fit misses a point that is left out of it by about 1 meV, on average.", "The bands have a gap of 0.94 eV, against a gap of 0.40 eV in r²SCAN with spin–orbit coupling.", "Within 0.3 eV of their top, the valence bands have maxima at Γ (one valley), at Γ (one valley, 0.04 eV lower) and at Γ (one valley, 0.08 eV lower).", "The undoped crystal's own electrons and holes change the coefficient by 10 μV/K or more up to 10¹⁸ per cm³ at 900 K, and the second set's often at heavier doping and lower temperature too. Those values hang on the gap, and on giving electrons and holes the same relaxation time.", "The undoped values hang on the gap, and the coefficient above all on the assumption that electrons and holes have the same relaxation time. At 600 K they hold only for a perfect crystal, since a real one's defects can outnumber so few carriers. At 300 K the gap is too wide for the sums to give them.", "The highest power factor is sought among the dopings of 10¹⁷ to 10²¹ per cm³ that give the coefficient the carriers' own sign, and leave the Fermi level within 0.5 eV of the gap. At 900 K it is still rising at one of those limits. At 300 K its coefficient is under 100 μV/K in size, so the carriers' own conduction of heat would leave a poor thermoelectric.", "The remaining notes are on the crystal's structure and ground state.", "In r²SCAN, a gap as narrow as this crystal's is often half the real one, or less."]}, "run_times": {"this_property": ["r²SCAN+SOC single point with band energies, 4 runs (4 atoms, 432 k-points): from 7 s (bands at 22 k-points) to 17 s (bands at 98 k-points) on 4 vCPUs (AMD EPYC), summing to 44 s.", "r²SCAN+SOC single point with band energies, 2 runs (4 atoms, 432 k-points): 6 s (bands at 131 k-points) and 7 s (bands at 129 k-points) on 16 vCPUs (AMD EPYC).", "Gaussian-process model of a hybrid's correction to the bands, 3 runs: 1 s each on 4 vCPUs (AMD EPYC), summing to 3 s.", "HSE06+SOC single point with band energies, 2 runs (4 atoms, 196 k-points, light settings): 31 s (bands at 20 k-points) and 36 s (bands at 28 k-points) on 16 vCPUs (AMD EPYC).", "BoltzTraP2, band interpolation and Boltzmann transport (4 atoms, 4 bands, 354 irreducible k-points): 43 s on 4 vCPUs (AMD EPYC).", "BoltzTraP2, band interpolation and search for valleys (4 atoms, 4 bands, 354 irreducible k-points): 42 s on 4 vCPUs (AMD EPYC).", "Together these used 30 vCPU-minutes."]}}